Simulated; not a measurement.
{"formula": "Ni2ZrSn", "space_group": "Fm-3m", "property": "relaxed structure and ground state", "method": {"name": "r²SCAN", "program": "VASP 6.6.1", "in_general": "The crystal is relaxed with density functional theory in VASP, a plane-wave PAW code, using r²SCAN, a meta-GGA functional, with spin. DFT starts from a learned potential's guess (PET-MAD or PET-OMat) where that lies near the starting structure, and from the starting structure too where the guess goes far. A few collinear magnetic orders are tried wherever a moment survives, and the relaxation keeps the starting symmetry unless such an order lowers it. All this is at 0 K, for perfectly ordered crystals, without zero-point energy, spin–orbit coupling, a Hubbard U or long-range dispersion forces. VASP gives the energies, forces and stresses, and our own optimiser moves the atoms and the cell, with the stress corrected for the finite cutoff.", "caveats": ["Grey tin, the reference for Sn, really lies about 0.02 eV per atom below white tin, the metal (Mehl et al., arXiv:2010.07168), and r²SCAN makes that 0.13. So a metal's formation energy can be about 0.1 eV too high for each Sn atom, as our fit to measured intermetallics also finds, with a wide scatter. That changes its energy above competing phases only as far as elemental Sn is one of those competing phases."]}, "notes": ["Grey tin, the reference for Sn, really lies about 0.02 eV per atom below white tin, the metal (Mehl et al., arXiv:2010.07168), and r²SCAN makes that 0.13. So a metal's formation energy can be about 0.1 eV too high for each Sn atom, as our fit to measured intermetallics also finds, with a wide scatter. That changes its energy above competing phases only as far as elemental Sn is one of those competing phases."], "values": {"volume_Å3_per_atom": 15.36, "density_g_per_cm3": 8.84, "formation_energy_eV_per_atom": -0.49, "cohesive_energy_eV_per_atom": 5.03, "band_gap_eV": 0.0, "magnetic_order": "none"}, "structure": {"cell": {"a": 6.264}, "sites": [["Ni", "8c", 0.25, 0.25, 0.25], ["Zr", "4a", 0, 0, 0], ["Sn", "4b", 0.5, 0.5, 0.5]], "relaxed_in": "r²SCAN", "starting_structure": "a measured one from the Crystallography Open Database", "before_relaxation": {"space_group": "Fm-3m", "cell": {"a": 6.276}, "sites": [["Ni", "8c", 0.25, 0.25, 0.25], ["Zr", "4a", 0, 0, 0], ["Sn", "4b", 0.5, 0.5, 0.5]]}}, "measured": ["Measured at an unlisted temperature: a = 6.276 Å (Journal of Magnetism and Magnetic Materials 30, 374, 1983; COD 1539558). The relaxed volume is 0.6% smaller."], "notes_on_the_results": {"notes": ["Relaxed Ni₂ZrSn: space group Fm-3m, 4 atoms in the primitive cell, 15.36 Å³ per atom, 8.84 g/cm³", "Neighbours: Ni has 4 Zr at 2.71 Å, 4 Sn at 2.71 Å and 6 Ni at 3.13 Å. Zr has 8 Ni at 2.71 Å and 6 Sn at 3.13 Å. Sn has 8 Ni at 2.71 Å and 6 Zr at 3.13 Å.", "Formation energy: −0.490 eV per atom, from ferromagnetic fcc Ni (space group Fm-3m), ω-Zr (space group P6/mmm, lower in r²SCAN than its usual form) and grey Sn (space group Fd-3m).", "Magnetism: no moments. No lower state came from starting with parallel spins.", "Band gap (r²SCAN): none, so it is a metal. The density of states at the Fermi level, averaged over about 0.1 eV, is 0.51 per eV per atom."]}, "run_times": {"this_calculation": ["VASP, r²SCAN single point, 4 runs (4 atoms, light settings): from 41 s (7×7×7 k-mesh) to 81 s (7×7×7 k-mesh, spin-polarised) on 4 vCPUs (AMD EPYC), summing to 4.1 min.", "The learned potential PET-OMat, finite-difference Hessian to precondition DFT's relaxation, 2 runs (4 atoms): 10 s each on 4 vCPUs (Intel Xeon).", "VASP, r²SCAN relaxation (4 atoms, 7×7×7 k-mesh, 2 steps): 1.7 min on 4 vCPUs (AMD EPYC).", "VASP, r²SCAN relaxation (4 atoms, 12×12×12 k-mesh, 2 steps): 2.1 min on 16 vCPUs (AMD EPYC).", "VASP, r²SCAN single point with band energies (4 atoms, 9×9×9 k-mesh, bands at 72 k-points): 2.3 min on 4 vCPUs (AMD EPYC).", "Together these used 68 vCPU-minutes."]}}